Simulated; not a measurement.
{"material": "ZrO2 with Na on 6.25% of the cation sites and compensating vacancies on 4.69% of the O sites, stress-free", "series": ["Fluorite oxides with 2 Na on cation sites and 3 anion vacancies, in a cell of 32 formula units, stress-free: the host changes", "ZrO2 with 2 X on cation sites and 3 anion vacancies, in a cell of 32 formula units, stress-free: the element X changes"], "method": "Plane-wave PAW DFT in our DFT code, with static nuclei, in a neutral periodic cell of 32 formula units, Zr30Na2O61. Structures were searched with the learned potential PET-MAD, which also proposed the steps, and relaxed on r²SCAN+rVV10's forces at the k-point (¼, ¼, ¼). Values in r²SCAN, PBEsol and LDA are each relaxed again in that functional, on its own lattice, and HSE06's are single points on the r²SCAN+rVV10 structures. Energies, gaps and charges are taken on four k-points that include Γ, after a search for lower electronic states, which also tries spin in the main method, and in the others if the gap is narrow. A gap is between the last filled and the first empty level there, a defect's included. The smooth cutoff is centred at 570 eV, or 510 eV in HSE06. The cell's edges are free and its angles held. The polar phase's long axis is a, its polar and spacer layers alternate along b, and its polar axis is c. Space groups are those of the pure oxides. The starting state was tested for a plateau by relaxing its atoms further, towards 0.001 eV/Å, and then its cell if they moved, and any fall of over 0.5 meV per formula unit was kept. The reversed states and any minimum on a route weren't tested so. The cations are in one fixed quasi-random arrangement. Coordinations are Hoppe's effective ones, with their weighted bond lengths. The dopants' and vacancies' sites aren't searched again in the reversed state, so it can differ in energy. Uniform reversal is a climbing elastic band on which the rows of anions along c are held in step, as is the ions' net shift along a and b. The atoms are otherwise free. A barrier is its top over the starting state. That top wasn't tested for a second unstable direction, so a lower way may lie beside it. The polarisation is half the charge that a reversal moves along c, by Berry phases. Those phases, and the images' and the reversed state's energies, are at (¼, ¼, ¼). The steepest slope is the field along c at which the band's own path would run downhill throughout. Nothing is relaxed in a field, so it only estimates the intrinsic coercive field. Real films switch by nuclei and moving walls, at lower fields.", "known_errors": ["The checks against measurements give mean differences, for r²SCAN+rVV10 unless another method is named. Our marks were set beforehand. A value's is in brackets, and changes between compositions or stresses have to be within 50% of their size, with 80% going the right way.", "The polarisation by the tetragonal route, against spontaneous ones inferred from Y-doped HfO2 films: 12% off on 3 values (mark 20%). This met our marks.", "That polarisation, against √3 times the remanent one of (111) HfO2 films with Ce, Y or Zr: 2.1 times as large on 5 values (mark 20%); the changes are 46% off; 2 of 2 go the right way. This missed our marks. A remanent value counts only the part of a film that is polar and switches.", "The steepest slope of a uniform reversal's energy against its polarisation, on the route where it's least, against the coercive fields along c of (111) HfO2 films with Ce, Y or Zr: 7.7 times as large on 5 values (mark 50%). This missed our marks. Films switch by nuclei and moving walls.", "Barriers have no measured values. Other dopants weren't checked, nor the effects of vacancies or strain.", "VASP's r²SCAN+rVV10 differs by 4% on 22 barriers (of 74 meV per formula unit on average).", "In undoped crystals, on 24 barriers (of 106 meV per formula unit on average), the differences from the RPA are 5% for r²SCAN+rVV10, 7% for r²SCAN, 5% for PBEsol, 9% for LDA and 12% for HSE06.", "The free path is searched twice, the second time harder, and the lower sound one is kept. ", "Our DFT code warns that the Berry phases' mesh is coarse, but 2×2×4 k-points changed 15 polarisations by 0.3% at most.", "Another quasi-random arrangement of the dopants changed 48 uniform barriers by 11% on average, and 37 meV per formula unit at most."], "starting_state": {"r²SCAN+rVV10": {"a_b_c_A": [5.246, 5.069, 5.133], "volume_per_cation_site_A3": 34.12, "by_element": {"Na": {"coordination": 5.3, "bond_A": 2.349, "bader_charge_e": 0.88}, "Zr": {"coordination": 6.5, "bond_A": 2.134, "bader_charge_e": 2.68}, "O": {"coordination": 3.3, "bond_A": 2.138, "bader_charge_e": -1.35}}, "mean_anion_shifts_from_fluorite_A": {"tetragonal_along_a": 0.308, "polar_along_c": 0.251, "antipolar_along_c": 0.253}}, "gap_eV": {"r²SCAN+rVV10": 4.02, "HSE06": 5.15}}, "uniform_reversal": {"by the tetragonal structure": {"motion": "The threefold oxygens go back through their fluorite sites, and the same layers end polar.", "no_band_to_a_reversed_state": "In r²SCAN+rVV10 the reversed state relaxed to a structure nearer to the cubic phase. It ended 0.32 Å rms from the pure cubic phase, with 2 atoms over 0.7 Å from its sites, and 16% of the way to the polar phase.", "r²SCAN+rVV10": {"tetragonal_minimum": "a distorted one, in which only 43% of the Hf and Zr that could have eight bonds keep them", "anions'_mean_travel_against_the_cations_A": 0.194, "effective_charge_of_an_anion_over_that_travel_e": -1.98, "images": {"charge_switched_uC_per_cm2": [0.0, 4.2, 8.8, 13.6, 22.3, 29.7, 34.5], "energy_meV_per_formula_unit": [0.0, 5.5, 13.3, 16.0, 8.4, -10.7, -19.7], "largest_force_left_eV_per_A": 0.03}}, "top": {"r²SCAN+rVV10": {"a_b_c_A": [5.202, 5.09, 5.123], "volume_per_cation_site_A3": 33.91, "by_element": {"Na": {"coordination": 5.9, "bond_A": 2.361, "bader_charge_e": 0.88}, "Zr": {"coordination": 6.4, "bond_A": 2.135, "bader_charge_e": 2.68}, "O": {"coordination": 3.3, "bond_A": 2.141, "bader_charge_e": -1.35}}, "mean_anion_shifts_from_fluorite_A": {"tetragonal_along_a": 0.26, "polar_along_c": 0.162, "antipolar_along_c": 0.126}}, "gap_eV": {"r²SCAN+rVV10": 4.17, "HSE06": 5.28}}}, "with the layers changing roles": {"motion": "The spacer layers turn polar as the polar ones turn into spacers. Halfway is the Pbcn structure, or the tetragonal one where the antipolar shift vanishes.", "no_band_to_a_reversed_state": "In r²SCAN+rVV10 the reversed state relaxed to a structure nearer to the cubic phase. It ended 0.32 Å rms from the pure cubic phase, with 2 atoms over 0.7 Å from its sites, and 16% of the way to the polar phase."}, "across the cation planes": {"motion": "The threefold oxygens go on through a plane of cations, by the Pbcm structure. That moves charge the opposite way to the other two routes.", "no_band_to_a_reversed_state": "In r²SCAN+rVV10 the reversed state relaxed to a structure nearer to the tetragonal phase. It ended 0.30 Å rms from the pure tetragonal phase, with 3 atoms over 0.7 Å from its sites, and 15% of the way to the antipolar phase."}}, "run_times": ["tighter r²SCAN+rVV10 relaxations of the phases in our DFT code, 12 runs (93 atoms): 42 to 83 s each on 8 vCPUs (AMD EPYC 9755).", "one route's r²SCAN+rVV10 relaxations and elastic bands in our DFT code, with starts and steps from PET-MAD, 3 runs (93 atoms): 345 to 1,667 s each on 8 vCPUs (AMD EPYC 9755).", "r²SCAN+rVV10 single points in our DFT code, with a search for lower electronic states and Bader charges (93 atoms): 1,188 s on 8 vCPUs (AMD EPYC 9755).", "the phases, bands and saddle relaxed again in r²SCAN, in our DFT code, with steps from PET-MAD (93 atoms): 228 s on 8 vCPUs (AMD EPYC 9755).", "tighter r²SCAN relaxations of the phases in our DFT code (93 atoms): 226 s on 8 vCPUs (AMD EPYC 9755).", "r²SCAN single points in our DFT code, with a search for lower electronic states (93 atoms): 325 s on 8 vCPUs (AMD EPYC 9755).", "the phases, bands and saddle relaxed again in PBEsol, in our DFT code, with steps from PET-MAD (93 atoms): 152 s on 8 vCPUs (AMD EPYC 9755).", "tighter PBEsol relaxations of the phases in our DFT code (93 atoms): 160 s on 8 vCPUs (AMD EPYC 9755).", "PBEsol single points in our DFT code, with a search for lower electronic states (93 atoms): 74 s on 8 vCPUs (AMD EPYC 9755).", "the phases, bands and saddle relaxed again in LDA, in our DFT code, with steps from PET-MAD (93 atoms): 156 s on 8 vCPUs (AMD EPYC 9755).", "tighter LDA relaxations of the phases in our DFT code (93 atoms): 147 s on 8 vCPUs (AMD EPYC 9755).", "LDA single points in our DFT code, with a search for lower electronic states (93 atoms): 54 s on 8 vCPUs (AMD EPYC 9755).", "HSE06 single points in our DFT code, with a search for lower electronic states (93 atoms): 34 s on one H100.", "r²SCAN+rVV10 single points in our DFT code, with a search for lower electronic states and Berry phases (93 atoms): 438 s on 8 vCPUs (AMD EPYC 9755).", "r²SCAN+rVV10 single points in our DFT code, with a search for lower electronic states, 2 runs (93 atoms): 169 to 198 s each on 8 vCPUs (AMD EPYC 9755)."]}